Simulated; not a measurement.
{"formula": "La2NiO4", "space_group": "P4_2/ncm", "property": "shifts of the vibrations at Γ with pressure", "method": {"name": "harmonic modes at Γ, from force constants by displacements in r²SCAN+U, in cells with 2% less and more volume, with the shape and atoms relaxed, in the same magnetic order", "program": "The DFT code, with our own scripts for the modes and their slopes", "known_error": "We haven't tested a magnet's slopes against measurement, but in 14 insulators without moments, half of 62 measured slopes, all under 10 cm⁻¹ per GPa, were met within 0.4."}, "notes": ["A Grüneisen parameter is −d ln ν/d ln V, and a slope is that times the frequency over the bulk modulus, both at zero pressure and 0 K.", "In our tests, two codes' Grüneisen parameters differed by up to 0.15 for lines above 170 cm⁻¹, and mostly by up to 0.4 for those from 90 to 150, and none under 90 was compared. For a line near 90 cm⁻¹ that pressure softens fast, they were −5.9 and −4.4.", "Polar modes are taken at their transverse frequencies.", "The magnetic order lowers the symmetry, and so splits some lines. Their means are given.", "The remaining notes are on the crystal's structure and ground state.", "In our tests on oxides of divalent Mn or Ni, the gap in r²SCAN with a U was mostly too narrow, by up to 1.8 eV.", "r²SCAN+U can choose the wrong magnetic order, or give one to a crystal that really has none."], "structure": {"origin_choice": 2, "cell": {"a": 5.549, "c": 12.434}, "sites": [["La", "8i", 0.0104, 0.0104, 0.1366], ["Ni", "4c", 0, 0, 0.5], ["O", "4a", 0.75, 0.25, 0], ["O", "4e", 0.25, 0.25, 0.4802], ["O", "8i", 0.0393, 0.0393, 0.6779]], "relaxed_in": "r²SCAN+U (U = 2.4 eV on Ni)", "starting_structure": "a measured one from the Crystallography Open Database"}, "values": {"highest_mode_slope_cm-1_per_GPa": 8.9, "highest_mode_gruneisen_parameter": 1.74, "least_gruneisen_parameter_of_modes_from_50_cm-1": -3.2, "modes": [{"frequency_cm-1": 72, "symmetry": "Eu", "allowed_in": "infrared", "gruneisen_parameter": 0.3, "slope_cm-1_per_GPa": 0.1, "kinetic_energy_and_motion": "La 77%"}, {"frequency_cm-1": 74, "symmetry": "Eg", "allowed_in": "Raman", "gruneisen_parameter": 2.1, "slope_cm-1_per_GPa": 1.2, "kinetic_energy_and_motion": "La 96%"}, {"frequency_cm-1": 84, "symmetry": "B1g", "allowed_in": "Raman", "gruneisen_parameter": -3.2, "slope_cm-1_per_GPa": -2.0, "kinetic_energy_and_motion": "O 70%, La 30%"}, {"frequency_cm-1": 97, "symmetry": "Eg", "allowed_in": "Raman", "gruneisen_parameter": 1.1, "slope_cm-1_per_GPa": 0.8, "kinetic_energy_and_motion": "La 96%"}, {"frequency_cm-1": 109, "symmetry": "A2g", "allowed_in": "neither Raman nor infrared", "gruneisen_parameter": 0.8, "slope_cm-1_per_GPa": 0.7, "kinetic_energy_and_motion": "La 85%, O 15%"}, {"frequency_cm-1": 117, "symmetry": "Eu", "allowed_in": "infrared", "gruneisen_parameter": 2.0, "slope_cm-1_per_GPa": 1.7, "kinetic_energy_and_motion": "La 90%"}, {"frequency_cm-1": 117, "symmetry": "A1g", "allowed_in": "Raman", "gruneisen_parameter": 0.0, "slope_cm-1_per_GPa": 0.0, "kinetic_energy_and_motion": "La 94%"}, {"frequency_cm-1": 120, "symmetry": "B1u", "allowed_in": "neither Raman nor infrared", "gruneisen_parameter": 3.0, "slope_cm-1_per_GPa": 2.6, "kinetic_energy_and_motion": "Ni 47%, La 47%"}, {"frequency_cm-1": 124, "symmetry": "A1u", "allowed_in": "neither Raman nor infrared", "gruneisen_parameter": 1.3, "slope_cm-1_per_GPa": 1.2, "kinetic_energy_and_motion": "La 90%"}, {"frequency_cm-1": 128, "symmetry": "B1g", "allowed_in": "Raman", "gruneisen_parameter": 2.4, "slope_cm-1_per_GPa": 2.3, "kinetic_energy_and_motion": "La 70%, O 30%"}, {"frequency_cm-1": 128, "symmetry": "A2u", "allowed_in": "infrared", "gruneisen_parameter": 2.7, "slope_cm-1_per_GPa": 2.6, "kinetic_energy_and_motion": "La 60%, Ni 35%"}, {"frequency_cm-1": 129, "symmetry": "B2u", "allowed_in": "neither Raman nor infrared", "gruneisen_parameter": 1.7, "slope_cm-1_per_GPa": 1.6, "kinetic_energy_and_motion": "La 90%"}, {"frequency_cm-1": 131, "symmetry": "B2g", "allowed_in": "Raman", "gruneisen_parameter": -0.4, "slope_cm-1_per_GPa": -0.4, "kinetic_energy_and_motion": "La 92%"}, {"frequency_cm-1": 135, "symmetry": "B1u", "allowed_in": "neither Raman nor infrared", "gruneisen_parameter": 1.7, "slope_cm-1_per_GPa": 1.7, "kinetic_energy_and_motion": "La 47%, Ni 47%"}, {"frequency_cm-1": 139, "symmetry": "Eu", "allowed_in": "infrared", "gruneisen_parameter": 2.6, "slope_cm-1_per_GPa": 2.7, "kinetic_energy_and_motion": "Ni 65%, O 27%"}, {"frequency_cm-1": 153, "symmetry": "B2g", "allowed_in": "Raman", "gruneisen_parameter": 1.6, "slope_cm-1_per_GPa": 1.8, "kinetic_energy_and_motion": "La 89%"}, {"frequency_cm-1": 155, "symmetry": "A2u", "allowed_in": "infrared", "gruneisen_parameter": 1.3, "slope_cm-1_per_GPa": 1.5, "kinetic_energy_and_motion": "La 49%, Ni 47%"}, {"frequency_cm-1": 158, "symmetry": "Eu", "allowed_in": "infrared", "gruneisen_parameter": 0.9, "slope_cm-1_per_GPa": 1.0, "kinetic_energy_and_motion": "O 38%, Ni 36%, La 26%"}, {"frequency_cm-1": 161, "symmetry": "Eg", "allowed_in": "Raman", "gruneisen_parameter": 1.9, "slope_cm-1_per_GPa": 2.3, "kinetic_energy_and_motion": "La 76%, O 24%"}, {"frequency_cm-1": 163, "symmetry": "Eg", "allowed_in": "Raman", "gruneisen_parameter": 3.0, "slope_cm-1_per_GPa": 3.7, "kinetic_energy_and_motion": "O 78%, La 22%"}, {"frequency_cm-1": 167, "symmetry": "B1u", "allowed_in": "neither Raman nor infrared", "gruneisen_parameter": 1.2, "slope_cm-1_per_GPa": 1.4, "kinetic_energy_and_motion": "La 91%"}, {"frequency_cm-1": 170, "symmetry": "A1g", "allowed_in": "Raman", "gruneisen_parameter": -1.73, "slope_cm-1_per_GPa": -2.2, "kinetic_energy_and_motion": "O 84%, La 16%"}, {"frequency_cm-1": 175, "symmetry": "Eu", "allowed_in": "infrared", "gruneisen_parameter": 0.76, "slope_cm-1_per_GPa": 1.0, "kinetic_energy_and_motion": "Ni 62%, La 24%"}, {"frequency_cm-1": 194, "symmetry": "A1u", "allowed_in": "neither Raman nor infrared", "gruneisen_parameter": 0.71, "slope_cm-1_per_GPa": 1.0, "kinetic_energy_and_motion": "O 86%"}, {"frequency_cm-1": 194, "symmetry": "Eg", "allowed_in": "Raman", "gruneisen_parameter": -0.05, "slope_cm-1_per_GPa": -0.1, "kinetic_energy_and_motion": "O 95%"}, {"frequency_cm-1": 213, "symmetry": "A2g", "allowed_in": "neither Raman nor infrared", "gruneisen_parameter": 1.41, "slope_cm-1_per_GPa": 2.2, "kinetic_energy_and_motion": "O 88%"}, {"frequency_cm-1": 216, "symmetry": "B1u", "allowed_in": "neither Raman nor infrared", "gruneisen_parameter": -0.39, "slope_cm-1_per_GPa": -0.6, "kinetic_energy_and_motion": "O 89%"}, {"frequency_cm-1": 225, "symmetry": "Eu", "allowed_in": "infrared", "gruneisen_parameter": 0.54, "slope_cm-1_per_GPa": 0.9, "kinetic_energy_and_motion": "O 73%, Ni 26%"}, {"frequency_cm-1": 234, "symmetry": "A1g", "allowed_in": "Raman", "gruneisen_parameter": 0.7, "slope_cm-1_per_GPa": 1.2, "kinetic_energy_and_motion": "La 85%, O 15%"}, {"frequency_cm-1": 236, "symmetry": "A2u", "allowed_in": "infrared", "gruneisen_parameter": 3.08, "slope_cm-1_per_GPa": 5.4, "kinetic_energy_and_motion": "O 77%"}, {"frequency_cm-1": 237, "symmetry": "B2g", "allowed_in": "Raman", "gruneisen_parameter": 0.62, "slope_cm-1_per_GPa": 1.1, "kinetic_energy_and_motion": "O 94%"}, {"frequency_cm-1": 254, "symmetry": "Eg", "allowed_in": "Raman", "gruneisen_parameter": -0.08, "slope_cm-1_per_GPa": -0.2, "kinetic_energy_and_motion": "O 98%"}, {"frequency_cm-1": 259, "symmetry": "A2u", "allowed_in": "infrared", "gruneisen_parameter": 1.11, "slope_cm-1_per_GPa": 2.1, "kinetic_energy_and_motion": "O 94%"}, {"frequency_cm-1": 278, "symmetry": "B1u", "allowed_in": "neither Raman nor infrared", "gruneisen_parameter": 0.53, "slope_cm-1_per_GPa": 1.1, "kinetic_energy_and_motion": "O 97%"}, {"frequency_cm-1": 278, "symmetry": "Eu", "allowed_in": "infrared", "gruneisen_parameter": 0.05, "slope_cm-1_per_GPa": 0.1, "kinetic_energy_and_motion": "O 82%, Ni 15%"}, {"frequency_cm-1": 287, "symmetry": "B2u", "allowed_in": "neither Raman nor infrared", "gruneisen_parameter": 0.92, "slope_cm-1_per_GPa": 2.0, "kinetic_energy_and_motion": "O 66%, Ni 31%"}, {"frequency_cm-1": 295, "symmetry": "B1g", "allowed_in": "Raman", "gruneisen_parameter": 0.94, "slope_cm-1_per_GPa": 2.1, "kinetic_energy_and_motion": "O 100%"}, {"frequency_cm-1": 302, "symmetry": "A2u", "allowed_in": "infrared", "gruneisen_parameter": 0.91, "slope_cm-1_per_GPa": 2.1, "kinetic_energy_and_motion": "O 61%, Ni 38%"}, {"frequency_cm-1": 304, "symmetry": "A1g", "allowed_in": "Raman", "gruneisen_parameter": 0.81, "slope_cm-1_per_GPa": 1.8, "kinetic_energy_and_motion": "O 95%"}, {"frequency_cm-1": 328, "symmetry": "A2g", "allowed_in": "neither Raman nor infrared", "gruneisen_parameter": 0.46, "slope_cm-1_per_GPa": 1.1, "kinetic_energy_and_motion": "O 96%"}, {"frequency_cm-1": 329, "symmetry": "Eu", "allowed_in": "infrared", "gruneisen_parameter": 1.55, "slope_cm-1_per_GPa": 3.8, "kinetic_energy_and_motion": "O 82%, Ni 17%"}, {"frequency_cm-1": 332, "symmetry": "B1u", "allowed_in": "neither Raman nor infrared", "gruneisen_parameter": 1.77, "slope_cm-1_per_GPa": 4.4, "kinetic_energy_and_motion": "Ni 84%"}, {"frequency_cm-1": 339, "symmetry": "B2g", "allowed_in": "Raman", "gruneisen_parameter": 0.04, "slope_cm-1_per_GPa": 0.1, "kinetic_energy_and_motion": "O 96%"}, {"frequency_cm-1": 344, "symmetry": "A1u", "allowed_in": "neither Raman nor infrared", "gruneisen_parameter": 1.53, "slope_cm-1_per_GPa": 3.9, "kinetic_energy_and_motion": "Ni 91%"}, {"frequency_cm-1": 344, "symmetry": "Eu", "allowed_in": "infrared", "gruneisen_parameter": 1.38, "slope_cm-1_per_GPa": 3.5, "kinetic_energy_and_motion": "O 84%, Ni 15%"}, {"frequency_cm-1": 355, "symmetry": "A2u", "allowed_in": "infrared", "gruneisen_parameter": 0.78, "slope_cm-1_per_GPa": 2.1, "kinetic_energy_and_motion": "Ni 48%, O 44%"}, {"frequency_cm-1": 355, "symmetry": "B2u", "allowed_in": "neither Raman nor infrared", "gruneisen_parameter": 1.14, "slope_cm-1_per_GPa": 3.0, "kinetic_energy_and_motion": "Ni 67%, O 26%"}, {"frequency_cm-1": 355, "symmetry": "Eg", "allowed_in": "Raman", "gruneisen_parameter": 2.3, "slope_cm-1_per_GPa": 6.1, "kinetic_energy_and_motion": "O 97%; stretches Ni–O"}, {"frequency_cm-1": 397, "symmetry": "Eu", "allowed_in": "infrared", "gruneisen_parameter": 1.76, "slope_cm-1_per_GPa": 5.2, "kinetic_energy_and_motion": "O 98%; stretches Ni–O"}, {"frequency_cm-1": 399, "symmetry": "B1u", "allowed_in": "neither Raman nor infrared", "gruneisen_parameter": 1.8, "slope_cm-1_per_GPa": 5.3, "kinetic_energy_and_motion": "O 99%; stretches Ni–O"}, {"frequency_cm-1": 419, "symmetry": "A1g", "allowed_in": "Raman", "gruneisen_parameter": 1.75, "slope_cm-1_per_GPa": 5.5, "kinetic_energy_and_motion": "O 100%; stretches Ni–O"}, {"frequency_cm-1": 472, "symmetry": "B1u", "allowed_in": "neither Raman nor infrared", "gruneisen_parameter": 0.89, "slope_cm-1_per_GPa": 3.1, "kinetic_energy_and_motion": "O 87%"}, {"frequency_cm-1": 488, "symmetry": "Eg", "allowed_in": "Raman", "gruneisen_parameter": 1.08, "slope_cm-1_per_GPa": 3.9, "kinetic_energy_and_motion": "O 100%"}, {"frequency_cm-1": 496, "symmetry": "A2u", "allowed_in": "infrared", "gruneisen_parameter": 1.01, "slope_cm-1_per_GPa": 3.7, "kinetic_energy_and_motion": "O 98%"}, {"frequency_cm-1": 512, "symmetry": "Eg", "allowed_in": "Raman", "gruneisen_parameter": 2.79, "slope_cm-1_per_GPa": 10.7, "kinetic_energy_and_motion": "O 100%; stretches Ni–O"}, {"frequency_cm-1": 576, "symmetry": "B2g", "allowed_in": "Raman", "gruneisen_parameter": 1.05, "slope_cm-1_per_GPa": 4.5, "kinetic_energy_and_motion": "O 91%; stretches Ni–O"}, {"frequency_cm-1": 608, "symmetry": "Eu", "allowed_in": "infrared", "gruneisen_parameter": 2.69, "slope_cm-1_per_GPa": 12.2, "kinetic_energy_and_motion": "O 86%; stretches Ni–O"}, {"frequency_cm-1": 637, "symmetry": "Eu", "allowed_in": "infrared", "gruneisen_parameter": 2.26, "slope_cm-1_per_GPa": 10.7, "kinetic_energy_and_motion": "O 86%; stretches Ni–O"}, {"frequency_cm-1": 687, "symmetry": "Eg", "allowed_in": "Raman", "gruneisen_parameter": 1.74, "slope_cm-1_per_GPa": 8.9, "kinetic_energy_and_motion": "O 100%; stretches Ni–O"}], "bulk_modulus_GPa": 134, "percent_change_of_axes_for_1_percent_of_volume": {"a": 0.41, "c": 0.19}}, "ground_state": {"method": "r²SCAN+U", "program": "dft", "energy_above_hull_meV_per_atom": 10, "magnetic_order": "antiferromagnetic"}, "notes_on_the_results": {"notes": ["A separate calculation of its harmonic spectrum, by frozen waves, found no imaginary mode at its own wavevectors."]}, "run_times": {"this_property": ["r²SCAN+U relaxation in a fixed cell, 6 runs (28 atoms, 100 k-points, spin-polarised): from 76 s (4 steps) to 1.8 min (5 steps) on 16 vCPUs (AMD EPYC), summing to 9.4 min.", "r²SCAN+U finite-difference Γ-point phonons with their ground state, 3 runs (28 atoms, 75 k-points, spin-polarised): 57 to 60 min each on 16 vCPUs (AMD EPYC), summing to 2.9 h.", "Together these used 49 vCPU-hours."]}}